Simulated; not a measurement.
{"formula": "Ta5P4", "space_group": "I4/m", "property": "electric field gradients and quadrupole couplings", "method": {"name": "r²SCAN", "program": "dft", "known_error": "In our tests on 74 crystals, 83 quadrupole couplings of various elements lay typically 10% from the measured ones, and within 25% four times in five, though small ones can be far off."}, "notes": ["The gradients are for atoms at rest. Vzz is the tensor's principal value of largest size. A coupling is the size of eQVzz/h, for the isotope's tabulated quadrupole moment Q (Stone, IAEA, INDC(NDS)-0833, 2021). A site's number counts its element's sites in the structure's order.", "Spin–orbit coupling is left out, which can move the gradients at and beside Ta. In our tests it moved some heavy elements' by next to nothing, and Bi's in Bi₂Se₃ by over half."], "caution": "Some of these results are doubtful; see the notes after them.", "values": {"sites": {"Ta1": {"Vzz_1e21_V_per_m2": -19.9, "asymmetry": 0.0, "Vzz_axis": "along c", "isotope": "181Ta", "quadrupole_coupling_size_MHz": 1523, "highest_NQR_line_MHz": 326}, "Ta2": {"Vzz_1e21_V_per_m2": -15.0, "asymmetry": 0.37, "Vzz_axis": "at right angles to c", "isotope": "181Ta", "quadrupole_coupling_size_MHz": 1151, "highest_NQR_line_MHz": 243}, "P": {"Vzz_1e21_V_per_m2": 2.08, "asymmetry": 0.99}}}, "structure": {"cell": {"a": 9.647, "c": 3.38}, "sites": [["Ta", "2a", 0, 0, 0], ["Ta", "8h", 0.3015, 0.3703, 0], ["P", "8h", 0.0569, 0.2733, 0]], "relaxed_in": "r²SCAN", "starting_structure": "a calculated one from the Alexandria database"}, "ground_state": {"method": "r²SCAN", "program": "dft", "energy_above_hull_meV_per_atom": 160, "magnetic_order": "none"}, "notes_on_the_results": {"notes": ["By Löwdin's projections, Ta1's d orbitals hold 4.15 electrons, and dxy + dx²−y² − (dxz + dyz)/2 − dz² is −0.08, with z along the axis of Vzz; Ta2's d orbitals hold 4.16 electrons, and dxy + dx²−y² − (dxz + dyz)/2 − dz² is −0.18, with z along the axis of Vzz. These counts move charge from anions to cations, so they compare only between sites with like neighbours, and to about 0.03 electron. A positive imbalance makes Vzz more positive, but uneven p orbitals, which aren't counted, often outweigh it.", "At P, a coarser mesh of k-points may change the gradient by up to a quarter, or by 0.04 × 10²¹ V/m² where it is small.", "Where the asymmetry is near 1, Vzz's sign and axis say little."]}, "run_times": {"this_property": ["r²SCAN single point with electric field gradients, 2 runs (9 atoms): 11 s (1,280 k-points) and 24 s (2,592 k-points) on 16 vCPUs (Intel Xeon).", "r²SCAN single point (9 atoms, 625 k-points): 15 s on 4 vCPUs (Intel Xeon).", "Together these used 10 vCPU-minutes."]}}